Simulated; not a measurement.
{"film": "amorphous InGaZnO₄ of low density (4.75 g/cm³)", "defect": "an oxygen vacancy", "method": "Plane-wave PAW DFT in VASP 6.6.1, with the potentials In_d, Ga_d_GW, Zn, O and H, at 450 eV, in a periodic amorphous cell of about 72 metal atoms, made self-consistent at the one k-point (¼, ¼, ¼). Each run begins with a rough one in PBEsol, which in a charged cell gives a BRMIX warning, as it starts from neutral atoms. Every run is a single point at a structure that r²SCAN relaxed in our DFT code, in a cell that a learned potential had quenched. A defect's structure is a minimum from a search about one site. It needn't be the lowest there, nor its charge the stable one. The cell has one defect for about 100 O, and a uniform background cancels any charge. Its O are matched to the perfect film's by the least movement, which also names any vacant site, and a distance from the defect is from the nearest of that site and its H. r²SCAN and LAK are meta-GGAs, and HSE06 is a screened hybrid. A quadrupole coupling, as NMR sees it, is C_Q = eQV_zz/h, where V_zz is the largest principal value in size of the electric field gradient at the nucleus, with the atoms at rest and no spin. η is that tensor's asymmetry, from 0 to 1, and near 1 the sign of C_Q means little. Q is 2.85783 for ²H, −25.58 for ¹⁷O, 772 for ¹¹⁵In, 107 for ⁷¹Ga and 122 for ⁶⁷Zn, in mb (Pyykkö, Mol. Phys. 116, 1328, 2018), the last good to 8%. The cores are frozen, so their polarisation is left out. The atoms described are any H, any hydroxyl's O, the nearest metal to any H on metal and, where electrons are trapped, the nearby metal or pair of metals whose spheres gain most s electrons in r²SCAN. Beside an H, those must also match the metals that hold the electrons in our DFT code. If that leaves no O or no metal, the most changed one is added, which is that within 4 Å whose 1s level the defect moves most, up or down. In, Ga and Zn count as bonded to O within 2.65, 2.35 and 2.5 Å, and to H within 2.45, 2.2 and 2.25, and H to O within 1.3. Sites with no such form, which can be most of them, give no value. Two sites that lead to one form count once, and a quantity is over those that have it in all its methods.", "film's_making": "The film is modelled by 8 cubic, periodic and stoichiometric cells of 168 atoms, with no surface and no hydrogen of their own. A learned potential cooled each from a melt, at 10 K/ps from 1,900 to 700 K, in a swollen box that it then released, which left it less dense, with wider voids. r²SCAN relaxed the cells to zero pressure, though a cube keeps a shear stress of about 1 GPa, and aged them: it put a vacancy (neutral, and +2) or a proton at each O, or a hydride beside each metal atom, relaxed, undid that and relaxed again, and kept any form that was over 0.04 eV lower with no O–O or metal–metal bond. A wider search can still find lower ones. A sputtered or ALD film isn't made so, and its structure may differ.", "known_errors": "Against PySCF's r²SCAN with all electrons in 11 small molecules, the gradients at In, Ga and Zn were on average 10 to 12% too small with the usual potentials, and 2 to 4% with semicore ones, which free the next s and p shells. With either they were about 4% too small at O, and 3% too large at H. In four cells of amorphous InGaZnO₄, semicore potentials raised In's by 10%, Ga's by 9% and Zn's by 4%. No value here is corrected for that. In five defects' cells with the usual potentials, a cutoff of 600 eV or four k-points moved an element's in r²SCAN by under 1% on average. No larger cell was tried, and no second code has repeated a film.", "lab_check": "Against seven measured couplings of Zn, Ga and O in crystalline oxides and hydroxides, r²SCAN's median miss was 20%, which misses our bar of 15%, LAK's 20% and HSE06's 18%. r²SCAN's were 20 to 26% too small at three Ga, 43% at the one Zn, and up to 17% too large at three O. With semicore potentials, which we tried afterwards, its median miss was 18%. We found none at In or H, or in a film.", "summary_of": "Quadrupole couplings", "density_g/cm³": 4.75, "cells": 8, "the size of ¹¹⁵In's C_Q at a metal with a share of the trapped electrons at charge 0, in MHz": {"values": 34, "how_many_of_those_are_of_a_form_that": {"leaves a lasting rearrangement of the film": 7, "relaxes to another structure in HSE06": 1, "lies over another that a wider search found at its site": 1}, "mean": {"r²SCAN": 256, "LAK": 259, "HSE06": 273}, "standard_deviation": {"r²SCAN": 87, "LAK": 87, "HSE06": 92}, "least": {"r²SCAN": 112, "LAK": 113, "HSE06": 123}, "most": {"r²SCAN": 445, "LAK": 436, "HSE06": 471}, "mean_by_the_atom's_neighbours,_or_for_a_hydroxyl's_H_by_its_O's": {"3 O (16 values)": {"r²SCAN": 289, "LAK": 292, "HSE06": 309}, "4 O (16 values)": {"r²SCAN": 223, "LAK": 227, "HSE06": 238}}}, "the size of ¹¹⁵In's C_Q at the most changed metal within 4 Å at charge +2, in MHz": {"values": 14, "how_many_of_those_are_of_a_form_that": {"lies over another that a wider search found at its site": 4, "leaves a lasting rearrangement of the film": 7, "relaxes to another structure in HSE06": 3}, "mean": {"r²SCAN": 333, "LAK": 326, "HSE06": 353}, "standard_deviation": {"r²SCAN": 117, "LAK": 114, "HSE06": 124}, "least": {"r²SCAN": 174, "LAK": 171, "HSE06": 186}, "most": {"r²SCAN": 610, "LAK": 594, "HSE06": 646}, "mean_by_the_atom's_neighbours,_or_for_a_hydroxyl's_H_by_its_O's": {"4 O (10 values)": {"r²SCAN": 377, "LAK": 369, "HSE06": 401}, "5 O (4 values)": {"r²SCAN": 221, "LAK": 217, "HSE06": 234}}}, "the size of ¹⁷O's C_Q at the most changed O within 4 Å at charge +2, in MHz": {"values": 36, "how_many_of_those_are_of_a_form_that": {"lies over another that a wider search found at its site": 10, "leaves a lasting rearrangement of the film": 17, "relaxes to another structure in HSE06": 3}, "mean": {"r²SCAN": 4.47, "LAK": 4.17, "HSE06": 4.63}, "standard_deviation": {"r²SCAN": 1.56, "LAK": 1.44, "HSE06": 1.6}, "least": {"r²SCAN": 1.59, "LAK": 1.43, "HSE06": 1.72}, "most": {"r²SCAN": 6.73, "LAK": 6.34, "HSE06": 6.92}, "mean_by_the_atom's_neighbours,_or_for_a_hydroxyl's_H_by_its_O's": {"Ga2Zn (3 values)": {"r²SCAN": 4.97, "LAK": 4.66, "HSE06": 5.09}, "In2Ga (5 values)": {"r²SCAN": 5.3, "LAK": 4.92, "HSE06": 5.51}, "In3Zn (3 values)": {"r²SCAN": 3.61, "LAK": 3.4, "HSE06": 3.73}, "InGa2 (6 values)": {"r²SCAN": 5.08, "LAK": 4.74, "HSE06": 5.27}, "InGaZn (5 values)": {"r²SCAN": 5.35, "LAK": 4.97, "HSE06": 5.55}}}, "the size of ¹⁷O's C_Q at the most changed O within 4 Å at charge 0, in MHz": {"values": 32, "how_many_of_those_are_of_a_form_that": {"leaves a lasting rearrangement of the film": 7, "relaxes to another structure in HSE06": 1, "lies over another that a wider search found at its site": 1}, "mean": {"r²SCAN": 4.6, "LAK": 4.25, "HSE06": 4.79}, "standard_deviation": {"r²SCAN": 0.97, "LAK": 0.89, "HSE06": 1.0}, "least": {"r²SCAN": 2.64, "LAK": 2.46, "HSE06": 2.76}, "most": {"r²SCAN": 6.23, "LAK": 5.74, "HSE06": 6.43}, "mean_by_the_atom's_neighbours,_or_for_a_hydroxyl's_H_by_its_O's": {"In2Ga (5 values)": {"r²SCAN": 4.91, "LAK": 4.5, "HSE06": 5.16}, "In2Zn (5 values)": {"r²SCAN": 4.72, "LAK": 4.35, "HSE06": 4.91}, "InGaZn (6 values)": {"r²SCAN": 5.18, "LAK": 4.75, "HSE06": 5.41}}}, "the size of ⁶⁷Zn's C_Q at a metal with a share of the trapped electrons at charge 0, in MHz": {"values": 7, "how_many_of_those_are_of_a_form_that": {"leaves a lasting rearrangement of the film": 4}, "mean": {"r²SCAN": 32.5, "LAK": 33.0, "HSE06": 33.7}, "standard_deviation": {"r²SCAN": 15.5, "LAK": 15.8, "HSE06": 15.8}, "least": {"r²SCAN": 13.4, "LAK": 13.1, "HSE06": 13.3}, "most": {"r²SCAN": 46.5, "LAK": 47.3, "HSE06": 47.9}, "mean_by_the_atom's_neighbours,_or_for_a_hydroxyl's_H_by_its_O's": {"2 O (4 values)": {"r²SCAN": 44.9, "LAK": 45.5, "HSE06": 46.3}, "3 O (3 values)": {"r²SCAN": 16.1, "LAK": 16.3, "HSE06": 17.0}}}, "the size of ⁶⁷Zn's C_Q at the most changed metal within 4 Å at charge +2, in MHz": {"values": 14, "how_many_of_those_are_of_a_form_that": {"lies over another that a wider search found at its site": 3, "leaves a lasting rearrangement of the film": 7}, "mean": {"r²SCAN": 45.3, "LAK": 45.8, "HSE06": 46.4}, "standard_deviation": {"r²SCAN": 13.3, "LAK": 13.5, "HSE06": 13.3}, "least": {"r²SCAN": 14.7, "LAK": 15.0, "HSE06": 15.3}, "most": {"r²SCAN": 57.5, "LAK": 58.1, "HSE06": 58.3}, "mean_by_the_atom's_neighbours,_or_for_a_hydroxyl's_H_by_its_O's": {"3 O (10 values)": {"r²SCAN": 52.3, "LAK": 52.9, "HSE06": 53.4}, "4 O (4 values)": {"r²SCAN": 27.9, "LAK": 28.3, "HSE06": 28.8}}}, "the size of ⁷¹Ga's C_Q at a metal with a share of the trapped electrons at charge 0, in MHz": {"values": 17, "how_many_of_those_are_of_a_form_that": {"relaxes to another structure in HSE06": 1, "lies over another that a wider search found at its site": 1, "leaves a lasting rearrangement of the film": 3}, "mean": {"r²SCAN": 17.7, "LAK": 18.2, "HSE06": 18.5}, "standard_deviation": {"r²SCAN": 6.1, "LAK": 6.3, "HSE06": 6.5}, "least": {"r²SCAN": 10.0, "LAK": 9.8, "HSE06": 10.3}, "most": {"r²SCAN": 27.1, "LAK": 27.6, "HSE06": 28.7}}, "the size of ⁷¹Ga's C_Q at the most changed metal within 4 Å at charge +2, in MHz": {"values": 8, "how_many_of_those_are_of_a_form_that": {"lies over another that a wider search found at its site": 3, "leaves a lasting rearrangement of the film": 3}, "mean": {"r²SCAN": 33.3, "LAK": 33.4, "HSE06": 34.7}, "standard_deviation": {"r²SCAN": 19.8, "LAK": 19.8, "HSE06": 20.8}, "least": {"r²SCAN": 11.7, "LAK": 11.7, "HSE06": 11.9}, "most": {"r²SCAN": 60.1, "LAK": 60.1, "HSE06": 62.8}}}